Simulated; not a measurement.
{"formula": "C28H40O2", "space_group": "P-1", "property": "relaxed structure and formation energy", "method": {"name": "r²SCAN+rVV10", "program": "dft", "known_error": "On molecular and organic crystals with hydrogen in our tests, none with a Hubbard U, it put 14 formation energies 0.1 eV per atom below their measured enthalpies, and made volumes 5% too small, on average. Its competing phases and elements may have used any of our builds. Put on one zero, their energies agreed within 0.13 meV per atom in nine of ten, but about one magnetic run in fifty ended in another state."}, "notes": ["The hull is built from a list of measured and predicted phases of these elements, in the same method. Most of those were relaxed by a learned potential and then loosely by DFT, which in a few left the potential's cell as it was.", "The formation energy leaves out zero-point energy, which matters with so much hydrogen.", "The cohesive energy is relative to free atoms, and not to free molecules.", "An organic compound can lie far above the hull and still keep, since its bonds change only over high barriers.", "The groups are judged by their atoms' distances, and leave out bonds to metals.", "A label such as C1 counts that element's sites, in the structure's order.", "The formation energy is relative to graphite, H₂ molecules and O₂ molecules.", "Our list of phases has no other structure of this formula, so none was compared."], "caution": "Some of these results are doubtful; see the notes after them.", "structure": {"cell": {"a": 5.952, "b": 10.063, "c": 10.193, "alpha": 81.27, "beta": 76.71, "gamma": 79.46}, "sites": [["C", "2i", -0.0076, 0.2856, 0.3052], ["C", "2i", 0.0074, 0.3807, 0.4053], ["C", "2i", 0.0575, 0.2002, 0.7821], ["C", "2i", 0.0621, 0.139, 0.3676], ["C", "2i", 0.149, 0.3159, 0.1668], ["C", "2i", 0.1552, 0.233, 0.0574], ["C", "2i", 0.2632, 0.6934, 0.7102], ["C", "2i", 0.2808, 0.4172, 0.14], ["C", "2i", 0.3067, 0.1844, 0.8077], ["C", "2i", 0.3056, 0.265, 0.9229], ["C", "2i", 0.3979, 0.0328, 0.8426], ["C", "2i", 0.4372, 0.3655, 0.9065], ["C", "2i", 0.4321, 0.4473, 0.0113], ["C", "2i", 0.4642, 0.2345, 0.6751], ["H", "2i", 0.0124, 0.6922, 0.2389], ["H", "2i", 0.0551, 0.879, 0.534], ["H", "2i", 0.048, 0.5128, 0.6295], ["H", "2i", 0.0596, 0.8454, 0.1315], ["H", "2i", 0.0637, 0.15, 0.6931], ["H", "2i", 0.0497, 0.065, 0.303], ["H", "2i", 0.1088, 0.6445, 0.4978], ["H", "2i", 0.1838, 0.37, 0.4241], ["H", "2i", 0.2407, 0.1235, 0.3842], ["H", "2i", 0.2881, 0.7587, 0.7798], ["H", "2i", 0.2884, -0.0113, 0.9332], ["H", "2i", 0.2744, 0.4772, 0.2203], ["H", "2i", 0.3165, 0.5875, 0.7481], ["H", "2i", 0.3758, 0.7156, 0.6111], ["H", "2i", 0.3957, -0.0222, 0.7584], ["H", "2i", 0.4086, 0.3415, 0.6408], ["H", "2i", 0.3533, 0.7786, 0.3159], ["H", "2i", 0.4561, 0.1741, 0.5964], ["H", "2i", 0.4224, 0.9804, 0.1437], ["H", "2i", 0.4495, 0.6143, 0.1909], ["O", "2i", 0.039, 0.1395, 0.0781]], "relaxed_in": "r²SCAN+rVV10", "before_relaxation": {"source": "a measured one from the Crystallography Open Database", "space_group": "P-1", "cell": {"a": 6.102, "b": 10.424, "c": 10.539, "alpha": 81.51, "beta": 75.93, "gamma": 81.58}, "sites": [["C", "2i", 0.0054, 0.2832, 0.3033], ["C", "2i", 0.0234, 0.3746, 0.4001], ["C", "2i", 0.0486, 0.2074, 0.7949], ["C", "2i", 0.0781, 0.1434, 0.3603], ["C", "2i", 0.1564, 0.3168, 0.1665], ["C", "2i", 0.1571, 0.2378, 0.0592], ["C", "2i", 0.2449, 0.7028, 0.706], ["C", "2i", 0.2872, 0.4149, 0.1393], ["C", "2i", 0.2927, 0.1966, 0.8138], ["C", "2i", 0.2976, 0.2743, 0.926], ["C", "2i", 0.3803, 0.0524, 0.8452], ["C", "2i", 0.4265, 0.3726, 0.9084], ["C", "2i", 0.432, 0.4493, 0.0113], ["C", "2i", 0.4426, 0.2489, 0.6831], ["H", "2i", 0.0073, 0.7023, 0.2224], ["H", "2i", 0.0179, 0.8763, 0.5542], ["H", "2i", 0.0192, 0.5368, 0.6331], ["H", "2i", 0.047, 0.8311, 0.1266], ["H", "2i", 0.0476, 0.1623, 0.722], ["H", "2i", 0.0643, 0.083, 0.3029], ["H", "2i", 0.0764, 0.6473, 0.5162], ["H", "2i", 0.1772, 0.3654, 0.4105], ["H", "2i", 0.2333, 0.1362, 0.3676], ["H", "2i", 0.2618, 0.7605, 0.7652], ["H", "2i", 0.2818, 0.0154, 0.9233], ["H", "2i", 0.2846, 0.4638, 0.2068], ["H", "2i", 0.2904, 0.6143, 0.7383], ["H", "2i", 0.3387, 0.7249, 0.6203], ["H", "2i", 0.3822, 0.0058, 0.7728], ["H", "2i", 0.3915, 0.3392, 0.6612], ["H", "2i", 0.4025, 0.7595, 0.3088], ["H", "2i", 0.4327, 0.1998, 0.6148], ["H", "2i", 0.4686, 0.954, 0.1409], ["H", "2i", 0.4825, 0.6075, 0.1749], ["O", "2i", 0.0466, 0.1456, 0.0813]]}}, "values": {"formation_energy_eV_per_atom": -0.144, "energy_above_hull_meV_per_atom": 113, "cohesive_energy_eV_per_atom": 4.64, "band_gap_eV": 1.43, "gap_is_direct": false, "least_direct_gap_eV": 1.45, "density_g_per_cm3": 1.17, "volume_Å3_per_atom": 8.29, "magnetic_order": "none", "covalent_groups_of_non_metals_per_formula_unit": {"C28H40O2": 1}, "dimensions_of_bonding": 0, "is_polar": false, "nearest_neighbours_Å": {"C–H": 1.08, "C–O": 1.23, "C–C": 1.36}, "neighbours": {"C1 and C9": "4 C at 1.52 to 1.54 Å", "C2, C3, C4, C7, C11 and C14": "3 H at 1.09 to 1.10 Å and 1 C at 1.53 to 1.54 Å", "C5 and C10": "3 C at 1.36 to 1.52 Å", "C6": "1 O at 1.23 Å and 2 C at 1.48 Å", "C8 and C12": "1 H at 1.08 Å and 2 C at 1.36 to 1.44 Å (C–C–C 124°)", "C13": "3 C (1 at 1.41 and 2 at 1.44 Å)", "H1, H2, H3, H4, H5, H6, H7, H8, H9, H10, H11, H12, H13, H14, H15, H16, H17, H18, H19 and H20": "1 C at 1.08 to 1.10 Å", "O": "1 C at 1.23 Å"}, "lowest_mixture_of_other_formulas": [{"formula": "CH4", "space_group": "I-43m", "share_of_atoms": 0.643, "formation_energy_eV_per_atom": -0.258, "structure_is_from": "the Materials Project"}, {"formula": "C", "share_of_atoms": 0.271}, {"formula": "H2O", "space_group": "R-3", "share_of_atoms": 0.086, "formation_energy_eV_per_atom": -1.067, "structure_is_from": "the Materials Project"}], "energy_above_that_mixture_meV_per_atom": 113}, "measured": ["Measured at an unlisted temperature: a = 6.102 Å, b = 10.424 Å, c = 10.539 Å, α = 81.51°, β = 75.93° and γ = 81.58° (Chen et al., Organic & Biomolecular Chemistry, 2022; COD 7159009). The relaxed volume is 9.2% smaller. In the measured cell, the relaxed fractional coordinates put every atom but H within 0.22 Å of its measured place, and every H within 0.37 Å. A measured place of H is often rough, above all where it was found with X-rays, which hardly see H and put it too near the atom that it is bonded to."], "notes_on_the_results": {"notes": ["DFT reaches this structure both by itself and after a learned potential has taken the relaxation's first steps. No distortion of lower symmetry was looked for, except any that an order of spins or orbitals brings, so the crystal may be unstable against one.", "Its volume ends 9% smaller than in the measured structure from which it began. The calculation leaves out thermal and zero-point expansion.", "The strongest bonds, judged by their lengths, form separate C₂₈H₄₀O₂ groups, and the shortest contact between those is H–H at 2.32 Å. Between atoms other than H it is C–O at 3.27 Å.", "No moments survive from a start with parallel spins.", "The band gap is indirect, from the zone-boundary point k = (0, 0.5, 0) to the zone-boundary point k = (0.5, 0, 0.5). The least direct gap lies at the zone-boundary point k = (0.5, 0, 0.5). Here k is in the reciprocal axes of the conventional cell.", "In our tests on crystals of molecules, so narrow a gap in r²SCAN+rVV10 was typically 25 to 40% narrower than HSE06's, which may itself be too narrow."]}, "run_times": {"relaxation_and_ground_state": ["The learned potential PET-MAD, first guess at the structure, which DFT may not use (70 atoms): 45 s on 4 vCPUs (AMD EPYC).", "r²SCAN+rVV10 single point, 2 runs (70 atoms, 18 k-points, spin-polarised): 11 to 13 s each on 16 vCPUs (AMD EPYC).", "r²SCAN+rVV10 relaxation, 4 runs (70 atoms): from 11 s (20 k-points, 2 steps) to 28 s (18 k-points, 13 steps) on 16 vCPUs (AMD EPYC), summing to 74 s.", "r²SCAN+rVV10 single point with band energies, 2 runs (70 atoms, 20 k-points): 11 s (bands at 30 k-points) and 17 s (bands at 52 k-points) on 16 vCPUs (AMD EPYC).", "Together these used 37 vCPU-minutes."]}}